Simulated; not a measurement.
{"formula": "Sr2Pd4CuSn3", "space_group": "P-4m2", "property": "electric field gradients and quadrupole couplings", "method": {"name": "r²SCAN", "program": "our DFT code", "known_error": "In our tests on 74 crystals, 83 quadrupole couplings of various elements lay typically 10% from the measured ones, and within 25% four times in five, though small ones can be far off."}, "notes": ["The gradients are for atoms at rest. Vzz is the tensor's principal value of largest size. A coupling is the size of eQVzz/h, for the isotope's tabulated quadrupole moment Q (Stone, IAEA, INDC(NDS)-0833, 2021). A site's number counts its element's sites in the structure's order.", "Spin–orbit coupling is left out, which can move the gradients at and beside Sn. In our tests it moved some heavy elements' by next to nothing, and Bi's in Bi₂Se₃ by over half."], "caution": "Some of these results are doubtful; see the notes after them.", "values": {"sites": {"Sr": {"Vzz_1e21_V_per_m2": -0.85, "asymmetry": 0.29, "isotope": "87Sr", "quadrupole_coupling_size_MHz": 6.27, "highest_NQR_line_MHz": 1.04}, "Pd1": {"Vzz_1e21_V_per_m2": 2.73, "asymmetry": 0.0, "isotope": "105Pd", "quadrupole_coupling_size_MHz": 43.6, "highest_NQR_line_MHz": 13.1}, "Pd2": {"Vzz_1e21_V_per_m2": 2.81, "asymmetry": 0.0, "isotope": "105Pd", "quadrupole_coupling_size_MHz": 44.8, "highest_NQR_line_MHz": 13.4}, "Pd3": {"Vzz_1e21_V_per_m2": 3.32, "asymmetry": 0.08, "isotope": "105Pd", "quadrupole_coupling_size_MHz": 53.0, "highest_NQR_line_MHz": 15.9}, "Cu": {"Vzz_1e21_V_per_m2": 1.7, "asymmetry": 0.0, "Vzz_axis": "along c", "isotope": "63Cu", "quadrupole_coupling_size_MHz": 9.04, "highest_NQR_line_MHz": 4.52}, "Sn1": {"Vzz_1e21_V_per_m2": -9.13, "asymmetry": 0.0}, "Sn2": {"Vzz_1e21_V_per_m2": -1.06, "asymmetry": 0.69}}}, "structure": {"cell": {"a": 4.548, "c": 10.738}, "sites": [["Sr", "2g", 0, 0.5, 0.2564], ["Pd", "1a", 0, 0, 0], ["Pd", "1b", 0.5, 0.5, 0], ["Pd", "2g", 0, 0.5, 0.625], ["Cu", "1c", 0.5, 0.5, 0.5], ["Sn", "1d", 0, 0, 0.5], ["Sn", "2g", 0, 0.5, 0.8721]], "relaxed_in": "r²SCAN", "starting_structure": "a calculated one from the Alexandria database"}, "ground_state": {"method": "r²SCAN", "program": "our DFT code", "energy_above_hull_meV_per_atom": 33, "magnetic_order": "none"}, "notes_on_the_results": {"notes": ["By Löwdin's projections, Cu's d orbitals hold 9.80 electrons, and dxy + dx²−y² − (dxz + dyz)/2 − dz² is −0.02, with z along the axis of Vzz. These counts move charge from anions to cations, so they compare only between sites with like neighbours, and to about 0.03 electron. A positive imbalance makes Vzz more positive, but uneven p orbitals, which aren't counted, often outweigh it.", "The gradient at Pd1, Pd2 and Pd3 is what is left of large parts that cancel. In our repeats of gradients over 0.3 × 10²¹ V/m² that passed our other checks, our DFT code's and VASP's sizes differed by over a quarter at 3 of 36 sites of Pd and 12 of 55 of Pt.", "At Sr, Pd1, Pd2, Pd3, Sn1 and Sn2, a coarser mesh of k-points may change the gradient by up to a quarter, or by 0.04 × 10²¹ V/m² where it is small."]}, "run_times": {"this_property": ["Our DFT code, r²SCAN single point with electric field gradients (10 atoms, 1,800 k-points): 38 s on 16 vCPUs (AMD EPYC).", "Our DFT code, r²SCAN single point with electric field gradients (10 atoms, 784 k-points): 71 s on 4 vCPUs (AMD EPYC).", "Our DFT code, r²SCAN single point (10 atoms, 384 k-points): 40 s on 4 vCPUs (AMD EPYC).", "Together these used 18 vCPU-minutes."]}}